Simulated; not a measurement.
{"formula": "Ti4In2C", "space_group": "I4_1/amd", "property": "relaxed structure and formation energy", "method": {"name": "r²SCAN", "program": "dft", "known_error": "On alloys and other crystals with few anions or none in our tests, it missed measured formation enthalpies by 0.05 eV per atom and volumes by 1.5% on average. Its competing phases and elements may have used any of our builds. Put on one zero, their energies agreed within 0.13 meV per atom in nine of ten, but about one magnetic run in fifty ended in another state."}, "notes": ["A learned potential took the relaxation's first steps, and DFT finished it. No distortion of lower symmetry was looked for, except any that an order of spins or orbitals brings, so the crystal may be unstable against one.", "The hull is built from a list of measured and predicted phases of these elements, in the same method. Most of those were relaxed by a learned potential and then loosely by DFT, which in a few left the potential's cell as it was.", "In our tests the cohesive energies of 22 transition metals missed by 0.4 eV per atom on average, and a compound carries its elements' errors in proportion.", "The states at the Fermi level are averaged over about 0.1 eV.", "A label such as Ti1 counts that element's sites, in the structure's order.", "The formation energy is relative to ω-Ti (lower in r²SCAN than its usual form), tetragonal In and graphite.", "Our list of phases has no other structure of this formula, so none was compared.", "r²SCAN can give a metal moments that are too large, or that the real one lacks, and can choose the wrong order."], "values": {"formation_energy_eV_per_atom": -0.523, "energy_above_hull_meV_per_atom": 29, "cohesive_energy_eV_per_atom": 4.97, "band_gap_eV": 0.0, "states_at_fermi_level_per_eV_per_atom": 0.41, "unenhanced_sommerfeld_coefficient_mJ_per_K2_per_mol_of_atoms": 0.97, "density_g_per_cm3": 6.29, "volume_Å3_per_atom": 16.32, "magnetic_order": "ferromagnetic", "kind_of_order_is_decided_in_this_method": true, "net_moment_μB_per_formula_unit": 1.43, "dimensions_of_bonding": 3, "is_polar": false, "nearest_neighbours_Å": {"Ti–C": 2.1, "Ti–In": 2.92}, "neighbours": {"Ti1": "2 C at 2.10 Å (177° apart), 4 In (2 at 2.92 and 2 at 3.00 Å) and 8 Ti (2 at 2.97, 4 at 2.98 and 2 at 3.04 Å)", "Ti2": "1 C at 2.14 Å, 6 Ti (2 at 2.97, 2 at 3.02 and 2 at 3.04 Å) and 6 In (4 at 2.98 and 2 at 3.06 Å)", "In": "10 Ti at 2.92 to 3.06 Å and 2 In at 3.11 Å [cuboctahedron]", "C": "6 Ti (4 at 2.10 and 2 at 2.14 Å) [CTi₆ octahedron]"}, "lowest_mixture_of_other_formulas": [{"formula": "Ti2InC", "space_group": "P6_3/mmc", "share_of_atoms": 0.571, "formation_energy_eV_per_atom": -0.794, "structure_is_from": "the Materials Project"}, {"formula": "Ti2In", "space_group": "I4/mmm", "share_of_atoms": 0.429, "formation_energy_eV_per_atom": -0.227, "structure_is_from": "OQMD"}], "energy_above_that_mixture_meV_per_atom": 29}, "structure": {"origin_choice": 2, "cell": {"a": 4.208, "c": 25.806}, "sites": [["Ti", "8e", 0, 0.25, 0.1228], ["Ti", "8e", 0, 0.25, 0.7919], ["In", "8e", 0, 0.25, 0.2945], ["C", "4a", 0, 0.75, 0.125]], "relaxed_in": "r²SCAN", "before_relaxation": {"source": "a calculated one, made by putting other elements into a structure from the Materials Project or the Crystallography Open Database and relaxing it with the learned potential PET-OMat", "space_group": "I4_1/amd", "origin_choice": 2, "cell": {"a": 4.224, "c": 25.944}, "sites": [["Ti", "8e", 0, 0.25, 0.1224], ["Ti", "8e", 0, 0.25, 0.7927], ["In", "8e", 0, 0.25, 0.2946], ["C", "4a", 0, 0.75, 0.125]]}}, "run_times": {"relaxation_and_ground_state": ["The learned potential PET-MAD, first guess at the structure, which DFT may not use (14 atoms): 15 s on 4 vCPUs (AMD EPYC).", "r²SCAN single point, 13 runs: from 8 s (14 atoms, 144 k-points, light settings) to 3.0 min (56 atoms, 36 k-points, spin-polarised, light settings) on 4 vCPUs, summing to 9.9 min.", "r²SCAN single point (28 atoms, 72 k-points, spin-polarised, light settings): 4 s on one H100 GPU.", "r²SCAN relaxation, 3 runs (14 atoms, spin-polarised): from 71 s (243 k-points, 6 steps) to 93 s (400 k-points, 5 steps) on 4 vCPUs (Intel Xeon 6975P-C), summing to 4.0 min.", "r²SCAN single point (28 atoms, 100 k-points, spin-polarised, light settings): 2.8 min on 4 vCPUs (Intel Xeon 6975P-C).", "r²SCAN single point with band energies (14 atoms, 400 k-points, bands at 106 k-points, spin-polarised): 98 s on 4 vCPUs (Intel Xeon 6975P-C).", "Together these used 74 vCPU-minutes and 4 s of an H100."]}}